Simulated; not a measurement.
{"formula": "SrCu2O3", "space_group": "Cmmm", "property": "vacancy", "of": {"defect": "O vacancy", "site": ["O", "4j", 0, 0.1703, 0.5], "charge": 0}, "method": {"name": "r²SCAN supercell, relaxed in a fixed cell", "program": "dft", "known_error": "In 25 pure metals the vacancy's energy was 0.3 eV from the measured one on average and up to 1.1 eV off, and O's in twelve oxides 0.8 eV and up to 1.9; no alloy or metallic compound was checked, and of magnetic compounds only two oxides, whose O vacancies were 0.3 and 0.9 eV too high."}, "notes": ["It is in an antiferromagnetic supercell of 96 atoms that repeats every 10.5 Å.", "In the compound the chemical potential of O is at most its element's, and wherever it is lower, the vacancy costs less by as much.", "Only the neutral defect was calculated, though in a crystal with a gap a charged one may cost less.", "An element's sites are numbered in the order in which the structure lists them.", "The remaining notes are on the crystal's structure and ground state.", "The measured crystal that matches it was made under high pressure, and may be only metastable at normal pressure.", "r²SCAN can choose the wrong magnetic order, or give one to a crystal that really has none."], "caution": "The crystal's structure or ground state is in some doubt; see the notes after the results.", "structure": {"cell": {"a": 3.92, "b": 11.526, "c": 3.504}, "sites": [["Sr", "2a", 0, 0, 0], ["Cu", "4j", 0, 0.3347, 0.5], ["O", "2c", 0.5, 0, 0.5], ["O", "4j", 0, 0.1703, 0.5]], "relaxed_in": "r²SCAN", "starting_structure": "a calculated one from the Materials Project"}, "values": {"formation_energy_with_its_atom_put_in_its_element_eV": 2.64, "the_same_with_no_atom_moved_eV": 3.08, "element_as": "O₂ molecules", "change_of_net_moment_muB": 0.0}, "ground_state": {"method": "r²SCAN", "program": "dft", "energy_above_hull_meV_per_atom": 8, "magnetic_order": "antiferromagnetic"}, "notes_on_the_results": {"notes": ["Of the sites that DFT relaxed, the cheapest is O2.", "Relaxing moves the nearest atoms: 3 Cu by 0.07 Å inwards on average.", "The crystal's gap in r²SCAN is 1.10 eV, and the vacancy leaves 2.0 electrons in it, about 0.3 eV above the valence band, and 1.0 empty states in it, about 0.8 eV above the valence band.", "A learned potential (PET-OMat) gave DFT its first guess, and found no other low minimum by pushing the atoms around this vacancy. A further site was relaxed only with that potential, which puts O1 higher, though it can misrank them.", "The remaining notes are on the crystal's structure and ground state.", "The crystal's relaxation began in space group Pmmn with 12 atoms in the primitive cell, and ended within 0.03 Å of the higher symmetry of space group Cmmm.", "Without a U, the gap in r²SCAN of a compound with moments on an open d shell can be several times too narrow."]}, "run_times": {"this_property": ["The learned potential PET-OMat, relaxations of a supercell with a vacancy (95 atoms, 2 defect positions): 32 s on 16 vCPUs (Intel Xeon).", "r²SCAN relaxation in a fixed cell, 2 runs (4 k-points, spin-polarised, 5 steps): 80 s (96 atoms) and 90 s (95 atoms) on 16 vCPUs (AMD EPYC).", "r²SCAN single point, 3 runs (spin-polarised): from 16 s (24 atoms, 64 k-points) to 2.2 min (95 atoms, 16 k-points) on 16 vCPUs (AMD EPYC), summing to 3.5 min.", "r²SCAN single point (24 atoms, 16 k-points, spin-polarised): 15 s on 4 vCPUs (AMD EPYC).", "Together these used 1.8 vCPU-hours.", "Its runs, timed or not, include those on the perfect crystal, but not any shared ones behind its element's energy."]}}